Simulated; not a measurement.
{"formula": "SrPdSi", "space_group": "P2_1/c", "property": "band gap", "method": {"name": "HSE06, without phonons or spin–orbit coupling", "program": "dft", "known_error": "In our tests HSE06 closed several narrow gaps, of up to 0.3 eV, and an optical one of 0.75 eV. A zero can also be false where the real crystal has a lower symmetry."}, "values": {"band_gap_eV": 0.0}, "structure": {"cell": {"a": 6.338, "b": 6.335, "c": 7.809, "beta": 118.25}, "sites": [["Sr", "4e", 0.1938, 0.1384, 0.3812], ["Pd", "4e", 0.3898, 0.6036, 0.3162], ["Si", "4e", 0.2773, 0.6409, 0.5683]], "relaxed_in": "r²SCAN", "starting_structure": "a calculated one from the Alexandria database"}, "ground_state": {"method": "r²SCAN", "program": "dft", "energy_above_hull_meV_per_atom": 32, "band_gap_eV": 0.0, "magnetic_order": "none"}, "notes_on_the_results": {"notes": ["The remaining notes are on the crystal's structure and ground state.", "The crystal lies 32 meV per atom above another structure of this formula, one from the Materials Project in space group P2_13."]}, "run_times": {"this_property": ["HSE06 single point with band energies (12 atoms, 72 k-points, bands at 7 k-points): 30 s on 16 vCPUs (AMD EPYC)."]}}